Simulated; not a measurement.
{"formula": "La2Si2O7", "space_group": "C2/m", "property": "point defect", "of": {"defect": "O vacancy", "site": ["O", "2c", 0, 0, 0.5]}, "method": {"name": "r²SCAN supercell at one k-point, searched from several starting structures in PBEsol, corrected for its size, and set against HSE06's band edges", "program": "VASP 6.6.1, with our DFT code for the band edges and the permittivity, and pydefect 0.10.1 for the correction", "known_error": "Seven anion vacancies' levels were 0.6 eV from measured ones on average; formation energies were 0.5 eV off for Schottky and Frenkel pairs, nearly all in halides, and a like calculation of neutral oxygen vacancies was 0.8 eV off."}, "notes": ["The remaining notes are on the crystal's structure and ground state.", "The gap in r²SCAN is typically 20 to 30% too narrow, by our tests."], "caution": "Some of these results are doubtful; see the notes after them.", "values": {"host_band_gap_eV": 6.22, "stable_charges": [2, 0], "further_charges_may_be_stable": true, "transition_levels": [{"charges": "+2/0", "above_valence_band_eV": 4.3, "below_conduction_band_eV": 1.92}], "formation_energy_with_fermi_level_at_valence_band_top_eV": {"+2": -6.9, "0": 1.7}, "formation_energy_with_fermi_level_in_mid_gap_eV": -0.67, "growth_for_these_energies": {"favours_the_defect": "most", "chemical_potentials_from_elements_at_0_K_eV": {"O": -4.53}, "in_equilibrium_with": ["the phases into which the crystal would decompose, in its place", "elemental Si", "solid SiO₂ from the Materials Project"]}, "opposite_growth": {"chemical_potentials_from_elements_at_0_K_eV": {"O": -1.1}, "in_equilibrium_with": ["the phases into which the crystal would decompose, in its place", "O₂ gas at 1000 K and 1 bar"], "adds_to_formation_energy_eV": 3.43}}, "structure": {"cell": {"a": 7.269, "b": 9.497, "c": 4.771, "beta": 100.81}, "sites": [["La", "4g", 0, 0.3029, 0], ["Si", "4i", 0.2116, 0, 0.4194], ["O", "2c", 0, 0, 0.5], ["O", "4i", 0.3647, 0, 0.7146], ["O", "8j", 0.2344, 0.1415, 0.2347]], "relaxed_in": "r²SCAN", "starting_structure": "a calculated one from the Alexandria database"}, "ground_state": {"method": "r²SCAN", "program": "our DFT code", "energy_above_hull_meV_per_atom": 62, "magnetic_order": "none"}, "notes_on_the_results": {"notes": ["Charges from +2 to 0 were calculated, in a supercell of 66 atoms whose images lie 9.5 Å apart. There, at one mean-value k-point, away from Γ, VASP relaxed ten defect structures with PBEsol, and then, with r²SCAN, the best at each charge that the defect held. A relaxation stops, often at its first step in the second functional, once it is predicted to gain under 4 meV more in the first or 8 meV in the second, and that gain is counted. One that runs out of steps may have up to 50 meV left. The size correction (after Kumagai and Oba) uses a static permittivity of 9.8 to 11.5 by axis. Of three sites it is on the one that is lowest at a charge of +2, by 1.59 and 2.57 eV in PBEsol. Its other charges were started only there, and on another site its levels may differ.", "Aligned by the mean electrostatic potential, HSE06's valence-band top lies 0.76 eV below r²SCAN's, and its conduction-band bottom 0.37 eV above r²SCAN's, whose gap is 5.09 eV with the supercell's settings. Unless it is said below, a deep level stays put while those edges move, so its depth changes by that edge's shift.", "The level (+2/0) takes more than one electron at once (negative U), and there the charge +1 lies 1.05 eV higher.", "At a charge of +2, one Si atom nearby moves 1.2 Å away from the site, and then has 4 O at 1.61 to 1.73 Å, while one other Si atom moves 1.2 Å away from the site. At a charge of 0, its 2 nearest Si (at first 1.65 Å away) move about 0.3 Å inwards.", "These energies put the crystal 16 meV per atom above its competing phases of other formulas, which is within the functional's error, so it is taken as level with them, which narrows the chemical potentials' range or fixes them.", "Much of the conduction-band bottom lies on La, whose 4f levels r²SCAN misplaces, so the defect's levels are less sure than usual. No run was made at a negative charge, since the search stops where PBEsol shows no level of the defect's own for more electrons, so such a state isn't ruled out.", "These numbers aren't settled, and are only for information. With the Fermi level at the valence-band top, the formation energy came out at −1.54 eV at a charge of +1.", "O₂ is taken as no richer than at 1000 K and 1 bar, and all else is at 0 K. With the Fermi level less than 3.45 eV above the valence-band top its energy is below zero, so it would form until it had pushed the Fermi level back.", "Only the nearest neighbours are listed, so longer bonds may be left out. HSE06 often makes so wide a gap too narrow, by a few tenths of an eV or, in the widest, by over 2 eV, so levels may lie further from one edge or both than is given, and one just inside the true gap may be missed. The edges' error also passes into the formation energies of charged states, and of those with a shallow or localised carrier.", "The remaining notes are on the crystal's structure and ground state.", "The crystal lies 62 meV per atom above another structure of this formula, in space group P4_1."]}, "run_times": {"this_property": ["Our DFT code, r²SCAN single point (11 atoms, 75 k-points): 8 s on 4 vCPUs (AMD EPYC).", "Our DFT code, HSE06 single point with band energies (11 atoms, 36 k-points, bands at 3 k-points): 42 s on 16 vCPUs (AMD EPYC).", "Our DFT code, r²SCAN single point with band energies (11 atoms, 135 k-points, bands at 4 k-points): 10 s on 4 vCPUs (AMD EPYC).", "Our DFT code, r²SCAN DFPT Γ-point phonons, permittivity and Born charges with their ground state (11 atoms, 75 k-points, further k-points of its own for the field's response): 17 s on 16 vCPUs (AMD EPYC).", "pydefect, finite-size charge corrections, 8 runs: 2 to 5 s each on 4 vCPUs, summing to 20 s.", "Its runs, timed or not, include those on the perfect crystal, and any on an element, but not those behind its hull of competing phases."]}}